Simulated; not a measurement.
{"formula": "SiC", "space_group": "P6_3mc", "property": "point defect", "of": {"defect": "interstitial F"}, "method": {"name": "r²SCAN supercell at one k-point, searched from several starting structures in PBEsol, corrected for its size, and set against HSE06's band edges, with the energies of the states that are stable or nearly so from a larger supercell of 184 atoms", "program": "VASP 6.6.1, with our DFT code for the band edges and the permittivity, and pydefect 0.10.1 for the correction", "known_error": "This sort of defect wasn't checked systematically, but donors' levels deeper than 0.1 eV were 0.4 eV from measured ones on average, and anion vacancies' 0.6 eV; formation energies were 0.5 eV off for Schottky and Frenkel pairs, nearly all in halides, and a like calculation of neutral oxygen vacancies was 0.8 eV off; those tests had no larger supercell."}, "notes": ["Charges from +1 to −1 were calculated, in a supercell of 96 atoms whose images lie 10.1 Å apart. There, at one mean-value k-point, away from Γ, VASP relaxed 17 defect structures with PBEsol, and then, with r²SCAN, the best at each charge that the defect held. A relaxation stops, often at its first step in the second functional, once it is predicted to gain under 4 meV more in the first or 8 meV in the second, and that gain is counted. One that runs out of steps may have up to 50 meV left. The size correction (after Kumagai and Oba) uses a static permittivity of 9.8 to 10.4 by axis.", "F₂ is taken as no richer than at 1000 K and 1 bar, and all else is at 0 K.", "Only its likeliest places were calculated, so a lower one may have been missed. Only the nearest neighbours are listed, so longer bonds may be left out. HSE06 often makes so wide a gap too narrow, by a few tenths of an eV or, in the widest, by over 2 eV, so levels may lie further from one edge or both than is given, and one just inside the true gap may be missed. The edges' error also passes into the formation energies of charged states, and of those with a shallow or localised carrier.", "The remaining notes are on the crystal's structure and ground state.", "A crystal with this formula and space group has been made, but this one began from another, predicted structure, and needn't have the same arrangement of atoms.", "The gap in r²SCAN is typically 20 to 30% too narrow, by our tests."], "values": {"host_band_gap_eV": 3.14, "stable_charges": [1, -1], "transition_levels": [{"charges": "+1/-1", "above_valence_band_eV": 1.0, "below_conduction_band_eV": 2.15}], "formation_energy_with_fermi_level_at_valence_band_top_eV": {"+1": 4.75, "-1": 6.74}, "formation_energy_with_fermi_level_in_mid_gap_eV": 5.17, "growth_for_these_energies": {"favours_the_defect": "most", "chemical_potentials_from_elements_at_0_K_eV": {"F": -4.08}, "in_equilibrium_with": ["elemental C", "solid SiF₄ from the Materials Project"]}}, "structure": {"cell": {"a": 3.078, "c": 10.076}, "sites": [["Si", "2a", 0, 0, 0], ["Si", "2b", "1/3", "2/3", 0.2501], ["C", "2a", 0, 0, 0.1874], ["C", "2b", "1/3", "2/3", 0.4381]], "relaxed_in": "r²SCAN", "starting_structure": "a calculated one from the Alexandria database"}, "ground_state": {"method": "r²SCAN", "program": "our DFT code", "energy_above_hull_meV_per_atom": 0, "magnetic_order": "none"}, "notes_on_the_results": {"notes": ["Aligned by the mean electrostatic potential, HSE06's valence-band top lies 0.49 eV below r²SCAN's, and its conduction-band bottom 0.04 eV above r²SCAN's, whose gap is 2.61 eV with the supercell's settings. Unless it is said below, a deep level stays put while those edges move, so its depth changes by that edge's shift.", "With r²SCAN, VASP also relaxed the states that are stable or nearly so in a larger supercell, of 184 atoms whose images lie 13.0 Å apart, and corrected them likewise. That changed their energies by −0.10 eV at +1, −0.09 eV at 0 and −0.04 eV at −1. The results include those changes, while the structures and any other state's energy are the first cell's. Counting from the valence-band top, the first cell alone gave (+1/−1) at 0.97 eV.", "The level (+1/−1) takes more than one electron at once (negative U), and there the charge 0 lies 0.85 eV higher by a hydrogen-like estimate.", "At a charge of −1, it has 3 Si at 1.88 Å and 3 C at 2.25 Å. At a charge of +1, it has 1 C at 1.47 Å and 1 Si at 1.70 Å, and one Si atom has moved 0.7 Å away from it.", "From its element at 0 K, whatever else that would form, it costs 4.08 eV less.", "The functionals r²SCAN, HSE06 and DD-RSH-CAM agree that this defect can turn positive (a donor level) or negative (an acceptor level), and that it is stable at a charge of +1 and −1. A level counts here however deep it is, and needn't dope the crystal. The one level that can be compared is (+1/−1): r²SCAN, HSE06 and DD-RSH-CAM put it 32%, 31% and 33% of the way up their gaps, and differ by 2% of the gap. These results aren't independent: each hybrid starts from r²SCAN's structures and spins and tries no other charge, and r²SCAN takes HSE06's band edges.", "Across a series of dopants between the atoms in this crystal, r²SCAN, HSE06 and DD-RSH-CAM mostly agree on the trend of the levels that all three give as values. Among 19 dopants, 210 pairs of those levels have the same charges and lie at least 5% of the gap apart in some functional, and all three put 181 of these pairs in the same order. That leaves out any level that one of them doesn't settle, on which they may agree less. On whether a dopant can turn positive, negative, both or neither anywhere in the gap, they agree for 19 of the 19 whose stable charges all three give."]}, "run_times": {"this_property": ["Our DFT code, r²SCAN single point (8 atoms, 192 k-points): 10 s on 4 vCPUs (Intel Xeon).", "Our DFT code, HSE06 single point with band energies (8 atoms, 192 k-points, bands at 2 k-points): 10 s on 16 vCPUs (Intel Xeon).", "Our DFT code, r²SCAN single point with band energies (8 atoms, 300 k-points, bands at 4 k-points): 7 s on 4 vCPUs (Intel Xeon).", "Our DFT code, r²SCAN DFPT Γ-point phonons, permittivity and Born charges with their ground state (8 atoms, 192 k-points, further k-points of its own for the field's response): 13 s on 16 vCPUs (Intel Xeon).", "pydefect, finite-size charge corrections, 21 runs: 2 to 4 s each on 4 vCPUs (AMD EPYC), summing to 48 s.", "Its runs, timed or not, include those on the perfect crystal, and any on an element, but not those behind its hull of competing phases."]}}